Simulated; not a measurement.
{"formula": "CaFe4Sn6", "space_group": "I-42m", "property": "magnetic ground state among collinear orders", "method": {"name": "r²SCAN", "program": "dft", "known_error": "On metals of V to Ni other than oxides and halides in our tests, it told rightly whether a magnet has a net moment or is an antiferromagnet in 82 of 96, made strong magnets' net moments 14% too large on average, and gave moments to 13 of 22 that have no magnetic order. Its competing phases and elements may have used any of our builds. Put on one zero, their energies agreed within 0.13 meV per atom in nine of ten, but about one magnetic run in fifty ended in another state."}, "notes": ["The moments are spins alone, and a site's is that within a sphere whose radius is about 0.4 of its atom's shortest bond.", "A label such as Sn2 counts that element's sites, in the structure's order.", "The values with spin–orbit coupling rest on a further run, with no atom moved and the spins started along c. All the others leave it out.", "r²SCAN puts the magnetic metals Cr, Fe and Co too low in energy beside many of their compounds, so one that has been made can seem unstable, most of all where that element is among its competing phases. r²SCAN puts grey tin, the reference for Sn, about 0.1 eV per atom too far below white tin, the metal (against the real difference in Mehl et al., arXiv:2010.07168). So a metal's formation energy can be about 0.1 eV too high for each Sn atom, as our fit to measured intermetallics also finds, with a wide scatter. That changes its energy above the hull only where elemental Sn is a competing phase.", "Plain r²SCAN's moments in the antiferromagnetic metals that we tested were about right where the measured ones are large, but 1 to 2 μB too high where those are about 2 μB or less. Plain r²SCAN also gives moments, small or large, to many metals that have no magnetic order."], "caution": "Some of these results are doubtful; see the notes after them.", "structure": {"cell": {"a": 6.849, "c": 9.586}, "sites": [["Ca", "2a", 0, 0, 0], ["Fe", "8i", 0.1514, 0.1514, 0.4308], ["Sn", "4c", 0, 0.5, 0], ["Sn", "8i", 0.1883, 0.1883, 0.7136]], "relaxed_in": "r²SCAN", "starting_structure": "a guess, made by putting other elements into a known structure and scaling its cell"}, "values": {"magnetic_order": "antiferromagnetic", "kind_of_order_is_decided_in_this_method": false, "net_moment_μB_per_formula_unit": 0.0, "site_moments_μB": {"Fe": [2.49, -2.49, 2.3, -2.3], "Sn2": [0.05, -0.05]}, "with_spin_orbit": {"sizes_of_spin_moments_μB": {"Fe": {"from": 2.3, "to": 2.49}}}, "without_it_on_the_same_k_points": {"sizes_of_spin_moments_μB": {"Fe": {"from": 2.3, "to": 2.49}}}, "list_of_orders": [{"order": "parallel spins", "energy_meV_per_magnetic_atom": 0}, {"order": "the ground state's order (spins opposed in none of the Fe–Fe pairs at 2.40 Å, all at 4.99 Å and half at 5.14 Å)", "energy_meV_per_magnetic_atom": 23}, {"order": "spins opposed in none of the Fe–Fe pairs at 2.40 Å, none at 4.99 Å and all at 5.14 Å", "energy_meV_per_magnetic_atom": 53}, {"order": "spins opposed in half of the Fe–Fe pairs at 2.40 Å, half at 4.99 Å and half at 5.14 Å", "energy_meV_per_magnetic_atom": 142}, {"order": "spins opposed in all of the Fe–Fe pairs at 2.40 Å, all at 4.99 Å and all at 5.14 Å", "energy_meV_per_magnetic_atom": 319}]}, "ground_state": {"method": "r²SCAN", "program": "dft", "energy_above_hull_meV_per_atom": 156}, "notes_on_the_results": {"notes": ["By their coarse meshes of k-points, the list's energies can be several meV off.", "The magnetic order is undecided, since the lowest states are too close to rank with confidence. One of them has a net moment of 9.2 μB per formula unit, and the values are for another. Spins are parallel out to 2.93 Å, and opposed in all of the Fe–Fe pairs at 4.96 Å and in half at 5.06 Å. The spins form (110) layers 1.5 to 1.9 Å apart, three up and three down.", "This is the lowest state found from ten collinear starts. The list's distances and energies, per Fe, are from rougher runs with fewer k-points, on the structure relaxed from parallel spins. With the two compared states relaxed and with the full k-points, this state lies 2.5 meV per Fe below parallel spins. The list leaves out further states, from +143 up.", "In its magnetic order, a distortion strains the crystal by up to 1.8% and shifts atoms by up to 0.09 Å, which is averaged out in the structure that is given."]}}